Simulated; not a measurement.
{"formula": "Bi2W3O10(TeO3)2", "space_group": "C2/c", "property": "refractive index and optical absorption", "method": {"name": "r²SCAN by independent particles, moved to HSE06's gap, without excitons, local fields, phonons or spin–orbit coupling", "program": "dft", "known_error": "In our tests on 54 crystals with direct gaps over 1.2 eV, it missed the refractive index measured below the gap by 3% on average, while Abbe numbers were about a quarter too high, and absorption near the edge was often only half the measured."}, "notes": ["If p, d or f levels of Bi, W and Te form a band edge, spin–orbit coupling mixes them, which can brighten a weak or forbidden transition, though not one that parity forbids.", "The onsets share the error of HSE06's gap. In our tests on 35 oxides of early transition metals to which it gave over 4 eV, HSE06's gap was always wider than the measured one, mostly an edge of absorption, by 1.0 eV on average.", "The remaining notes are on the crystal's structure and ground state.", "With spin–orbit coupling a gap in r²SCAN is usually too narrow, so it needn't be nearer the real one than the gap without."], "caution": "Some of these results are doubtful; see the notes after them.", "structure": {"cell": {"a": 21.457, "b": 5.57, "c": 12.953, "beta": 124.2}, "sites": [["Bi", "8f", 0.2227, 0.1726, 0.3443], ["W", "4e", 0, 0.3605, 0.25], ["W", "8f", 0.1276, 0.145, 0.9646], ["Te", "8f", 0.0936, 0.303, 0.6555], ["O", "8f", 0.0436, 0.343, 0.8763], ["O", "8f", 0.0476, 0.1548, 0.3753], ["O", "8f", 0.0848, 0.4173, 0.2391], ["O", "8f", 0.1202, 0.111, 0.794], ["O", "8f", 0.1256, 0.0644, 0.0971], ["O", "8f", 0.1964, 0.3722, 0.0295], ["O", "8f", 0.1925, 0.3943, 0.7183], ["O", "8f", 0.1953, 0.1145, 0.4909]], "relaxed_in": "r²SCAN", "starting_structure": "a calculated one from the Materials Project"}, "values": {"refractive_index_at_long_wavelengths": 2.27, "electronic_permittivity": 5.13, "refractive_index_at_589_nm": 2.35, "refractive_index_at_589_nm_by_polarisation": {"nearly perpendicular to the ab plane": 2.31, "along b": 2.36, "at 7° from a": 2.39}, "birefringence_at_long_wavelengths": 0.07, "birefringence_at_589_nm": 0.083, "abbe_number": 20, "onset_of_direct_absorption_at_1_per_μm_eV": 4.22, "onset_above_band_gap_eV": 0.02, "onset_of_direct_absorption_at_10_per_μm_eV": 4.37, "direct_absorption_at_589_nm_per_μm": 0, "efficiency_of_an_ideal_solar_cell_0.5_μm_thick_by_direct_absorption_percent": 0.0}, "ground_state": {"method": "r²SCAN", "program": "dft", "energy_above_hull_meV_per_atom": 0, "magnetic_order": "none"}, "notes_on_the_results": {"notes": ["Every transition is moved up by 0.82 eV, which makes the least direct gap 4.21 eV, as in HSE06. That is also its band gap.", "The transition across r²SCAN's least direct gap, at Γ, is weak: its Kane energy 2|p|²/m is 0.28 eV, as a mean over polarisations. The first transition at that point whose mean Kane energy is 1 eV or more lies 0.68 eV higher.", "The polarisations' onsets lie close together: their spread, from where one reaches 1 per μm to where all do, is 0.08 eV.", "Up to 11 eV, the mean ε₂, smoothed by 0.1 eV, has a peak of 8.2 at 5.8 eV.", "Spin–orbit coupling, which is left out, narrows the least direct gap by 0.19 eV, and may move the onsets by as much.", "The remaining notes are on the crystal's structure and ground state.", "The ground state's band edges weren't searched for again with spin–orbit coupling, so its gap with that may be too wide.", "Without spin–orbit coupling, a wide gap in r²SCAN of an oxide of Bi is typically within about 10% of the measured edge of absorption."]}, "run_times": {"this_property": ["HSE06 single point with band energies (46 atoms, 16 k-points, bands at 4 k-points): 70 s on 32 vCPUs (AMD EPYC).", "r²SCAN single point with independent-particle optics, 2 runs (46 atoms, 36 k-points): 37 s (1 k-point for the optics, 102 empty bands) and 14 min (167 empty bands, k·p interpolation between the k-points) on 16 vCPUs (AMD EPYC).", "Together these used 4.4 vCPU-hours."]}}